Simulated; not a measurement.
{"formula": "Al2O3", "space_group": "Pna2_1", "property": "effective masses", "method": {"name": "r²SCAN without spin–orbit coupling or phonons, as the bare bands' conductivity masses, averaged over each edge's carriers at 300 K", "program": "The DFT code and BoltzTraP2 26.3.1"}, "notes": ["A carrier's mass is the harmonic mean over directions.", "The distance to the next band is the least at one k-point, among the states within 0.1 eV of the edge.", "The remaining notes are on the crystal's structure and ground state.", "A real form can lie above another if it is made at high pressure or temperature. DFT can also misrank two forms, as r²SCAN puts rutile above anatase, and hcp Co above bcc.", "The gap in r²SCAN is typically 20 to 30% too narrow, by our tests."], "caution": "Some of these results are doubtful; see the notes after them.", "structure": {"cell": {"a": 4.837, "b": 8.311, "c": 8.937}, "sites": [["Al", "4a", 0.1733, 0.0305, 0], ["Al", "4a", 0.1838, 0.66, 0.0098], ["Al", "4a", 0.1862, 0.346, 0.788], ["Al", "4a", 0.1771, 0.3476, 0.2007], ["O", "4a", 0.0206, 0.8243, 0.1288], ["O", "4a", 0.0214, 0.4881, 0.6353], ["O", "4a", 0.0186, 0.1685, 0.1411], ["O", "4a", 0.1566, 0.6686, 0.3742], ["O", "4a", 0.1568, 0.999, 0.4053], ["O", "4a", 0.1566, 0.3388, 0.3996]], "relaxed_in": "r²SCAN", "starting_structure": "a measured one from the Crystallography Open Database"}, "values": {"electron_mass_mₑ": 0.4, "electron_masses_by_direction_mₑ": {"along a": 0.39, "along b": 0.4, "along c": 0.41}, "electron_density_of_states_mass_mₑ": 0.39, "effective_density_of_conduction_states_at_300_K_per_cm3": 6.2e+18, "conduction_bottom_at": "Γ", "distance_to_the_next_conduction_band_eV": 1.9, "hole_mass_mₑ": 8.7, "hole_masses_by_direction_mₑ": {"along c": 6.2, "along a": 10, "along b": 12}, "hole_density_of_states_mass_mₑ": 9.9, "effective_density_of_valence_states_at_300_K_per_cm3": 7.8e+20, "valence_top_at": "Γ", "distance_to_the_next_valence_band_eV": 0.0}, "ground_state": {"method": "r²SCAN", "program": "dft", "energy_above_hull_meV_per_atom": 24, "magnetic_order": "none"}, "notes_on_the_results": {"notes": ["The remaining notes are on the crystal's structure and ground state.", "The crystal lies 24 meV per atom above another structure of this formula, a measured one (COD 2300448) in space group R-3c."], "on_the_method": {"known_error": "We have no test on bands as narrow as its holes', whose masses depend strongly on the functional, and whose real carriers often hop as small polarons, while in our tests the electrons' masses of 12 semiconductors were 8% off HSE06's."}}, "run_times": {"this_property": ["r²SCAN single point with band energies, 6 runs (40 atoms, 24 k-points): from 10 s (bands at 27 k-points) to 1.8 min (bands at 320 k-points) on 16 vCPUs (AMD EPYC), summing to 6.3 min.", "r²SCAN single point with band energies (40 atoms, 24 k-points, bands at 1 k-point): 17 s on 4 vCPUs (AMD EPYC).", "BoltzTraP2, band interpolation and Boltzmann transport (40 atoms, 9 bands, 470 irreducible k-points): 14 s on 4 vCPUs (Intel Xeon).", "Together these used 1.7 vCPU-hours."]}}